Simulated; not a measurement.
{"formula": "NiWO4", "space_group": "P2/c", "property": "relaxed structure and ground state", "method": {"name": "r²SCAN", "program": "VASP 6.6.1", "in_general": "The crystal is relaxed with density functional theory in VASP, a plane-wave PAW code, using r²SCAN, a meta-GGA functional, with spin. DFT starts from a learned potential's guess (PET-MAD or PET-OMat) where that lies near the starting structure, and from the starting structure too where the guess goes far. A few collinear magnetic orders are tried wherever a moment survives, and the relaxation keeps the starting symmetry unless such an order lowers it. All this is at 0 K, for perfectly ordered crystals, without zero-point energy, spin–orbit coupling, a Hubbard U or long-range dispersion forces. VASP gives the energies, forces and stresses, and our own optimiser moves the atoms and the cell, with the stress corrected for the finite cutoff."}, "values": {"volume_Å3_per_atom": 10.62, "density_g_per_cm3": 7.99, "formation_energy_eV_per_atom": -1.999, "cohesive_energy_eV_per_atom": 5.97, "band_gap_eV": 2.19, "least_direct_gap_eV": 2.31, "magnetic_order": "antiferromagnetic", "net_spin_moment_μB_per_formula_unit": 0.0, "largest_atomic_spin_moment_μB": 1.64}, "structure": {"cell": {"a": 4.587, "b": 5.663, "c": 4.907, "beta": 89.87}, "sites": [["Ni", "2e", 0, 0.1564, 0.25], ["W", "2f", 0.5, 0.6797, 0.25], ["O", "4g", 0.241, 0.1219, 0.5952], ["O", "4g", 0.2792, 0.3913, 0.069]], "relaxed_in": "r²SCAN", "starting_structure": "a measured one from the Crystallography Open Database", "before_relaxation": {"space_group": "P2/c", "cell": {"a": 4.599, "b": 5.661, "c": 4.907, "beta": 90.03}, "sites": [["Ni", "2e", 0, 0.1616, 0.25], ["W", "2f", 0.5, 0.6786, 0.25], ["O", "4g", 0.2356, 0.1228, 0.6047], ["O", "4g", 0.2759, 0.3895, 0.0796]]}}, "measured": ["Measured at an unlisted temperature: a = 4.599 Å, b = 5.661 Å, c = 4.907 Å and β = 90.03° (Weitzel, Zeitschrift für Kristallographie 144, 238, 1976; COD 8103678). The relaxed volume is 0.2% smaller. In the measured cell, the relaxed fractional coordinates put every atom within 0.06 Å of its measured place."], "notes_on_the_results": {"notes": ["Relaxed NiWO₄: space group P2/c, 12 atoms in the primitive cell, 10.62 Å³ per atom, 7.99 g/cm³", "Neighbours: Ni has 6 O (2 at 2.03, 2 at 2.05 and 2 at 2.07 Å) [NiO₆ octahedron, angles 81 to 99°]. W has 6 O (2 at 1.80, 2 at 1.91 and 2 at 2.12 Å) [WO₆ octahedron, uneven bonds, angles 75 to 103°]. O1 has 1 W at 1.80 Å and 2 Ni at 2.03 and 2.07 Å. O2 has 2 W at 1.91 and 2.12 Å and 1 Ni at 2.05 Å. The shortest Ni–Ni distance is 3.03 Å, W–W 3.19 Å and Ni–W 3.48 Å.", "Formation energy: −1.999 eV per atom, from ferromagnetic fcc Ni (space group Fm-3m), bcc W (space group Im-3m) and O₂ molecules.", "Cohesive energy: 5.97 eV per atom, from free atoms. The elements' own are Ni 4.63, W 7.98, O 2.81. These all leave out spin–orbit coupling, which usually lowers a free atom's energy more than a bound one's, and so would probably lower the crystal's cohesive energy by up to about 0.08 eV per atom.", "Magnetism: antiferromagnetic, with no net moment. Spins are parallel out to 3.03 Å, and opposed in half of the Ni–Ni pairs at 4.59 Å and in none at 4.91 Å. The spins form alternating (100) layers, 4.6 Å apart. The moments within atomic spheres, whose radii are about 0.4 of each atom's shortest bond and so grow with it, are Ni ±1.64, O1 ±0.05 μB.", "This is the lowest state found from 13 collinear starts. On the structure relaxed from parallel spins, rougher runs with fewer k-points give the states these energies in meV per Ni, by the share of Ni–Ni pairs that are opposed: this order (none at 3.03 Å, half at 4.59 Å and all at 5.49 Å), −18.9; none at 3.03 Å, all at 4.59 Å and all at 5.49 Å, −8.8; none at 3.03 Å, half at 4.59 Å and none at 5.49 Å, −8.0; half at 3.03 Å, 3/4 at 4.59 Å and half at 5.49 Å, −7.5; all at 3.03 Å, half at 4.59 Å and all at 5.49 Å, −5.4; parallel, 0. With the full k-points, and relaxed only where that promised a gain, this state lies 15.7 meV per Ni below parallel spins. This order promised next to none, so its structure is the one to which the parallel start relaxed. The list leaves out further states, from −7.0 up.", "Band gap (r²SCAN): 2.19 eV, indirect. The least direct gap is 2.31 eV. That is in the zone of the magnetic cell, which is twice as large as the crystal's primitive cell and folds its bands."]}, "run_times": {"this_calculation": ["VASP, r²SCAN single point, 16 runs (light settings): from 72 s (12 atoms, 36 k-points) to 15 min (24 atoms, 16 k-points, spin-polarised) on 4 vCPUs (AMD EPYC), summing to 2.2 h.", "VASP, r²SCAN single point, 3 runs (spin-polarised): from 3.5 min (12 atoms, 144 k-points) to 57 min (24 atoms, 72 k-points) on 16 vCPUs, summing to 78 min.", "The learned potential PET-OMat, finite-difference Hessian to precondition DFT's relaxation (12 atoms): 12 s on 4 vCPUs (Intel Xeon).", "VASP, r²SCAN relaxation (12 atoms, 36 k-points, spin-polarised, 6 steps): 8.2 min on 16 vCPUs (AMD EPYC).", "VASP, r²SCAN single point with band energies (24 atoms, 72 k-points, bands at 114 k-points, spin-polarised): 55 min on 16 vCPUs (Intel Xeon).", "Together these used 46 vCPU-hours."]}}